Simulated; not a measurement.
{"material": "amorphous Si₇₄B₂₁Zr₅ oxide", "family": "silicate glasses and oxynitrides", "design": {"base": "Si", "second": "Zr", "second_percent": 5, "third": "B", "third_percent": 21, "fourth": null, "fourth_percent": 0, "nitrogen": 0}, "nominal_atomic_percent": {"B": 7.25, "O": 65.46, "Si": 25.56, "Zr": 1.73}, "method": "One cell of this glass, which learned potentials quenched from the melt and DFT then relaxed. One cell's values scatter about the glass's. Springs kept the hot anions from pairing. So fast a quench leaves more disorder than a real glass has, and the composition may really crystallise or unmix. VASP then calculated the cells in r²SCAN+rVV10 at one k-point, without spin. A cell counts as relaxed if no force is over 0.15 eV/Å. A learned potential proposes how the ions follow a strain or a field, and directions in which it slides are pinned. That can leave one cell's modulus a fifth too high. The moduli are Voigt's averages, an upper bound. Neighbours are counted within 1.32 times the cation's usual distance to its three nearest anions, and their means are over the cations. The mean bond length averages each kind of bond's median. The formation energy is from the elements' crystals and molecules, whose runs had their own cutoff and k-meshes, with no correction. The electrons' responses are plain r²SCAN's. The spectrum is of independent electrons on a finer mesh, with the empty bands raised by HSE06's shift. Tauc's line is fitted where α is 30,000 to 200,000 per cm, and no gap is given where it ends well below the cells' lowest transitions. The index is at 633 nm, from ε∞ in a finite field, with that spectrum's dispersion.", "check_against_measurements": {"summary": "Against measurements on dense films and bulk glasses of oxides and oxynitrides, this method's mean error, and its root-mean-square error in a change, were: density 1% low and 5% (45 cases); Young's modulus 18% low and 21% (29 cases); index 1% high and 3% (34 cases); dielectric constant κ 3% low and 37% (76 cases); Tauc gap 13% low and 23% (31 cases, and 1 with no value). Over amorphous materials of all sorts, they were 1% high and 2% for 50 bond lengths, and 1% high and 13% for 53 coordination numbers. No formation energy or thermal conductivity was compared.", "properties": {"density": {"bar": "met", "least_change_taken_as_resolved": "12%"}, "Young's modulus": {"bar": "missed, with an error in a change of 21% (23% among films), against a bar of 11% and 64% for predicting no change", "least_change_taken_as_resolved": "26%"}, "refractive index": {"bar": "missed, with an error in a change of 4.1% among films, against a bar of 3.5% and 19% for predicting no change", "least_change_taken_as_resolved": "7%"}, "dielectric constant κ": {"bar": "missed, with an error in a change of 37% (45% among films), against a bar of 15% and 90% for predicting no change", "least_change_taken_as_resolved": "45%"}, "Tauc gap": {"bar": "missed, with an error in a change of 23%, against a bar of 9% and 39% for predicting no change", "least_change_taken_as_resolved": "26%"}, "mean bond length": {"bar": "missed, with an error in a change of 2.7% among films, against a bar of 2% and 22% for predicting no change", "least_change_taken_as_resolved": "4%"}, "mean coordination number": {"bar": "missed, with an error in a change of 13% (15% among films), against a bar of 10% and 69% for predicting no change", "least_change_taken_as_resolved": "17%"}}}, "atoms_in_the_cell": {"B": 8, "O": 66, "Si": 26, "Zr": 1}, "density_g_per_cm3": 2.205, "youngs_modulus_gpa": 43.653, "mean_coordination": 3.8, "mean_bond_length_angstrom": 1.592, "formation_energy_ev_per_atom": -2.877, "bulk_modulus_gpa": 24.909, "shear_modulus_gpa": 18.07, "failures": [], "structure_from_the_learned_potential": {"cubic_cell_side_angstrom": 11.374, "positions_angstrom": {"B": [[6.2, 11.332, 11.359], [9.29, 1.357, 5.25], [6.148, 5.091, 1.063], [6.851, 3.731, 8.098], [4.752, 9.195, 8.476], [7.824, 5.151, 3.874], [4.44, 10.733, 4.777], [3.282, 8.675, 1.99]], "O": [[5.465, 10.635, 5.669], [10.811, 0.679, 8.477], [8.985, 5.433, 3.221], [8.159, 2.099, 5.446], [10.029, 1.436, 4.09], [2.625, 2.224, 9.092], [8.435, 7.885, 11.165], [4.665, 11.215, 3.531], [8.646, 10.385, 1.408], [7.25, 6.098, 4.66], [5.619, 8.149, 5.129], [0.53, 7.18, 7.9], [5.783, 3.792, 7.253], [5.802, 5.841, 2.161], [5.379, 4.015, 0.675], [1.815, 7.042, 10.162], [1.165, 6.379, 5.65], [7.02, 0.871, 10.787], [6.719, 6.785, 9.434], [10.185, 6.553, 1.176], [8.45, 7.281, 7.578], [2.822, 3.005, 0.245], [2.824, 8.03, 6.916], [6.919, 1.354, 3.245], [9.773, 9.688, 7.645], [7.287, 3.903, 3.736], [1.166, 9.42, 9.038], [7.027, 10.091, 3.309], [6.998, 2.653, 8.895], [9.747, 10.23, 3.768], [5.861, 8.961, 7.706], [3.64, 5.29, 10.649], [10.679, 7.639, 10.061], [2.632, 5.643, 8.046], [5.994, 6.349, 6.886], [10.286, 11.186, 10.776], [9.271, 2.085, 10.09], [3.145, 10.321, 5.098], [4.445, 8.42, 9.576], [5.914, 7.853, 0.303], [10.151, 7.874, 5.753], [0.52, 1.955, 10.627], [7.821, 9.279, 6.005], [7.715, 4.786, 8.132], [3.924, 10.225, 8.175], [8.201, 0.341, 8.432], [1.04, 8.899, 4.994], [11.114, 7.024, 3.536], [3.227, 2.985, 6.533], [3.373, 4.987, 2.011], [5.666, 10.304, 10.649], [1.338, 4.374, 9.946], [7.194, 5.537, 0.31], [0.887, 11.248, 4.036], [10.716, 9.058, 0.831], [2.013, 0.544, 7.147], [4.598, 5.859, 4.435], [8.705, 8.038, 2.826], [4.625, 1.368, 7.516], [5.519, 2.434, 5.109], [9.702, 0.469, 6.182], [3.721, 7.527, 2.585], [5.829, 0.068, 1.284], [10.938, 0.204, 1.874], [3.696, 9.104, 0.761], [2.363, 9.459, 2.658]], "Si": [[9.064, 8.517, 6.753], [6.203, 9.273, 6.147], [7.85, 1.481, 9.554], [1.816, 2.867, 10.319], [4.886, 8.922, 11.045], [6.139, 0.007, 2.84], [4.851, 2.681, 6.559], [9.592, 11.305, 7.698], [7.21, 6.329, 7.974], [8.514, 9.64, 2.866], [3.769, 4.287, 0.569], [10.168, 10.582, 0.859], [0.704, 7.909, 9.337], [6.97, 2.478, 4.393], [7.103, 7.005, 10.975], [9.738, 6.769, 2.722], [10.009, 7.766, 0.12], [2.996, 1.712, 7.604], [5.823, 6.55, 5.289], [1.884, 6.739, 7.085], [2.375, 5.605, 9.669], [1.871, 9.969, 4.095], [4.327, 6.044, 2.825], [0.164, 7.504, 5.01], [10.625, 1.193, 10.007], [10.76, 0.117, 3.483]], "Zr": [[2.205, 9.925, 7.399]]}}, "structure_relaxed_by_dft": {"cubic_cell_side_angstrom": 11.393, "positions_angstrom": {"B": [[6.222, 11.342, 11.371], [9.307, 1.342, 5.266], [6.166, 5.106, 1.066], [6.863, 3.738, 8.11], [4.756, 9.211, 8.498], [7.823, 5.158, 3.895], [4.448, 10.748, 4.781], [3.298, 8.687, 1.993]], "O": [[5.467, 10.649, 5.681], [10.835, 0.666, 8.493], [8.976, 5.45, 3.228], [8.173, 2.083, 5.462], [10.046, 1.424, 4.103], [2.651, 2.228, 9.112], [8.444, 7.917, 11.192], [4.682, 11.228, 3.534], [8.667, 10.402, 1.414], [7.251, 6.099, 4.697], [5.63, 8.163, 5.149], [0.531, 7.188, 7.913], [5.796, 3.791, 7.256], [5.83, 5.837, 2.184], [5.388, 4.034, 0.669], [1.81, 7.055, 10.172], [1.16, 6.395, 5.66], [7.035, 0.863, 10.79], [6.74, 6.818, 9.453], [10.19, 6.573, 1.175], [8.455, 7.289, 7.573], [2.826, 3.033, 0.238], [2.813, 8.068, 6.916], [6.938, 1.342, 3.259], [9.782, 9.694, 7.669], [7.295, 3.903, 3.77], [1.159, 9.436, 9.042], [7.039, 10.098, 3.315], [7.015, 2.654, 8.899], [9.765, 10.24, 3.773], [5.868, 8.984, 7.722], [3.653, 5.322, 10.668], [10.691, 7.656, 10.076], [2.656, 5.685, 8.054], [5.985, 6.365, 6.916], [10.305, 11.221, 10.801], [9.289, 2.087, 10.092], [3.148, 10.339, 5.099], [4.445, 8.431, 9.595], [5.915, 7.858, 0.307], [10.17, 7.899, 5.765], [0.528, 1.969, 10.622], [7.832, 9.302, 6.018], [7.715, 4.805, 8.152], [3.92, 10.241, 8.198], [8.221, 0.338, 8.445], [1.035, 8.904, 4.98], [11.114, 7.029, 3.544], [3.244, 2.995, 6.551], [3.389, 5.022, 2.007], [5.684, 10.303, 10.673], [1.358, 4.386, 9.931], [7.21, 5.564, 0.313], [0.886, 11.255, 4.051], [10.735, 9.077, 0.829], [2.021, 0.556, 7.151], [4.603, 5.877, 4.451], [8.713, 8.05, 2.832], [4.636, 1.361, 7.527], [5.535, 2.415, 5.122], [9.722, 0.45, 6.197], [3.767, 7.553, 2.593], [5.863, 0.056, 1.284], [10.96, 0.196, 1.882], [3.696, 9.117, 0.758], [2.371, 9.46, 2.669]], "Si": [[9.074, 8.532, 6.763], [6.211, 9.295, 6.163], [7.864, 1.483, 9.564], [1.829, 2.881, 10.329], [4.889, 8.929, 11.066], [6.156, 11.392, 2.84], [4.865, 2.676, 6.566], [9.613, 11.314, 7.715], [7.212, 6.348, 7.993], [8.528, 9.653, 2.872], [3.778, 4.311, 0.568], [10.189, 10.602, 0.858], [0.697, 7.923, 9.35], [6.988, 2.468, 4.406], [7.116, 7.029, 10.998], [9.74, 6.776, 2.723], [10.021, 7.786, 0.118], [3.007, 1.721, 7.62], [5.824, 6.562, 5.314], [1.887, 6.765, 7.089], [2.394, 5.627, 9.677], [1.875, 9.979, 4.099], [4.348, 6.064, 2.835], [0.155, 7.514, 5.013], [10.648, 1.2, 10.019], [10.78, 0.11, 3.491]], "Zr": [[2.203, 9.959, 7.413]]}}, "run_times": ["melt and quench on the learned potential PET-MAD-S 1.6 (with VASP's single points, to correct its pressure), 6 runs (96 to 104 atoms): 6,264 to 8,417 s each on 4 vCPUs (AMD EPYC).", "r²SCAN+rVV10 relaxation in VASP, 6 runs (96 to 104 atoms): 225 to 974 s each on 16 vCPUs (AMD EPYC, Intel Xeon).", "r²SCAN response to a field in VASP, 4 runs (99 to 104 atoms): 1,346 to 2,334 s each on 16 vCPUs (AMD EPYC).", "r²SCAN response to a field in VASP (again, by damped steps, as the Born charges had missed their sum rule), 4 runs (99 to 104 atoms): 1,838 to 4,058 s each on 16 vCPUs (AMD EPYC, Intel Xeon).", "r²SCAN+rVV10 force constants in VASP, 4 runs (99 to 104 atoms): 618 to 1,129 s each on 16 vCPUs (AMD EPYC).", "r²SCAN+rVV10 elastic constants in VASP, 6 runs (96 to 104 atoms): 765 to 1,332 s each on 16 vCPUs (AMD EPYC, Intel Xeon).", "HSE06 levels in VASP, 4 runs (99 to 104 atoms): 126 to 274 s each on 16 vCPUs (AMD EPYC).", "r²SCAN optical spectrum in VASP, 4 runs (99 to 104 atoms): 475 to 863 s each on 16 vCPUs (AMD EPYC)."]}